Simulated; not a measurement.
{"formula": "MoMnAl2", "space_group": "P4mm", "property": "relaxed structure and formation energy", "method": {"name": "r²SCAN", "program": "dft", "known_error": "On magnetic metals in our tests, it missed measured formation enthalpies by 0.08 eV per atom and volumes by 2% on average. Its competing phases and elements may have used any of our builds. Put on one zero, their energies agreed within 0.13 meV per atom in nine of ten, but about one magnetic run in fifty ended in another state."}, "notes": ["A learned potential took the relaxation's first steps, and DFT finished it. No distortion of lower symmetry was looked for, except any that an order of spins or orbitals brings, so the crystal may be unstable against one.", "The hull is built from a list of measured and predicted phases of these elements, in the same method. Most of those were relaxed by a learned potential and then loosely by DFT, which in a few left the potential's cell as it was.", "In our tests the cohesive energies of 22 transition metals missed by 0.4 eV per atom on average, and a compound carries its elements' errors in proportion.", "The states at the Fermi level are averaged over about 0.1 eV.", "A label such as Al1 counts that element's sites, in the structure's order.", "The formation energy is relative to bcc Mo, antiferromagnetic δ-Mn (lower in r²SCAN than its usual form) and fcc Al.", "Our list of phases has no other structure of this formula, so none was compared."], "caution": "Some of these results are doubtful; see the notes after them.", "structure": {"cell": {"a": 3.017, "c": 5.973}, "sites": [["Mo", "1a", 0, 0, 0], ["Mn", "1b", 0.5, 0.5, 0.2371], ["Al", "1a", 0, 0, 0.4595], ["Al", "1b", 0.5, 0.5, 0.7349]], "relaxed_in": "r²SCAN", "before_relaxation": {"source": "a calculated one from the Alexandria database", "space_group": "P4mm", "cell": {"a": 3.039, "c": 6.009}, "sites": [["Mo", "1a", 0, 0, 0], ["Mn", "1b", 0.5, 0.5, 0.2385], ["Al", "1a", 0, 0, 0.4612], ["Al", "1b", 0.5, 0.5, 0.7372]]}}, "values": {"formation_energy_eV_per_atom": -0.139, "energy_above_hull_meV_per_atom": 182, "cohesive_energy_eV_per_atom": 4.15, "band_gap_eV": 0.0, "states_at_fermi_level_per_eV_per_atom": 0.31, "unenhanced_sommerfeld_coefficient_mJ_per_K2_per_mol_of_atoms": 0.73, "density_g_per_cm3": 6.26, "volume_Å3_per_atom": 13.59, "magnetic_order": "antiferromagnetic", "kind_of_order_is_decided_in_this_method": false, "net_moment_μB_per_formula_unit": 0.0, "dimensions_of_bonding": 3, "is_polar": true, "nearest_neighbours_Å": {"Mn–Al": 2.51, "Mo–Mn": 2.56, "Mo–Al": 2.66}, "neighbours": {"Mo": "4 Mn at 2.56 Å, 5 Al (4 at 2.66 and 1 at 2.74 Å) and 4 Mo at 3.02 Å", "Mn": "6 Al (4 at 2.51, 1 at 2.97 and 1 at 3.00 Å), 4 Mo at 2.56 Å and 4 Mn at 3.02 Å", "Al1": "4 Mn at 2.51 Å, 8 Al (4 at 2.69 and 4 at 3.02 Å) and 1 Mo at 2.74 Å", "Al2": "4 Mo at 2.66 Å, 8 Al (4 at 2.69 and 4 at 3.02 Å) and 2 Mn at 2.97 and 3.00 Å"}, "lowest_mixture_of_other_formulas": [{"formula": "MnAl", "space_group": "P4/mmm", "share_of_atoms": 0.5, "formation_energy_eV_per_atom": -0.324, "structure_is_from": "the Materials Project"}, {"formula": "Mo3Al8", "space_group": "C2/m", "share_of_atoms": 0.262, "formation_energy_eV_per_atom": -0.372, "structure_is_from": "the Materials Project"}, {"formula": "Mo3Al", "space_group": "Pm-3n", "share_of_atoms": 0.238, "formation_energy_eV_per_atom": -0.257, "structure_is_from": "the Materials Project"}], "energy_above_that_mixture_meV_per_atom": 182}, "notes_on_the_results": {"notes": ["The magnetic order is undecided, since the lowest states are too close to rank with confidence. DFT often gives a metal weak moments that the real one lacks, so this one's may not be real."]}, "run_times": {"relaxation_and_ground_state": ["The learned potential PET-OMat, first guess at the structure, which DFT may not use (4 atoms): 8 s on 4 vCPUs (AMD EPYC).", "r²SCAN single point, 13 runs: from 5 s (4 atoms, 576 k-points, light settings) to 41 s (8 atoms, 288 k-points, spin-polarised, light settings) on 4 vCPUs, summing to 3.3 min.", "r²SCAN single point, 2 runs (spin-polarised): 21 s (16 atoms, 150 k-points, light settings) and 24 s (8 atoms, 1,936 k-points) on 16 vCPUs (Intel Xeon).", "r²SCAN relaxation, 3 runs (4 atoms): from 6 s (648 k-points, 6 steps) to 35 s (576 k-points, spin-polarised, 7 steps) on 4 vCPUs, summing to 50 s.", "r²SCAN relaxation, 4 runs: from 4 s (8 atoms, 324 k-points, spin-polarised, 5 steps) to 30 s (4 atoms, 3,584 k-points, spin-polarised, 6 steps) on 16 vCPUs, summing to 66 s.", "r²SCAN single point (4 atoms, 512 k-points, spin-polarised, light settings): 19 s on 4 vCPUs (Intel Xeon).", "r²SCAN single point with band energies (8 atoms, 1,936 k-points, bands at 207 k-points, spin-polarised): 42 s on 16 vCPUs (Intel Xeon).", "Together these used 59 vCPU-minutes."]}}